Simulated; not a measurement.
{"formula": "TlCaSeCl", "space_group": "R3m", "property": "band gap", "method": {"name": "HSE06, without phonons or spin–orbit coupling, but for the values that name the coupling", "program": "dft", "known_error": "In our tests on ten halides of Tl or Pb, HSE06 without spin–orbit coupling missed the measured gap by 0.3 eV on average, either way."}, "notes": ["The change that spin–orbit coupling makes to the gap is from HSE06 made self-consistent with it.", "In our tests on five halides of Tl or Pb, HSE06's gap with the coupling was 0.4 to 1.0 eV narrower than the measured one.", "Coordinates of k are in the reciprocal axes of the conventional cell."], "structure": {"cell": {"a": 4.151, "c": 23.523}, "sites": [["Tl", "3a", 0, 0, 0], ["Ca", "3a", 0, 0, 0.1835], ["Se", "3a", 0, 0, 0.5859], ["Cl", "3a", 0, 0, 0.7876]], "relaxed_in": "r²SCAN+rVV10", "starting_structure": "a calculated one from the Alexandria database"}, "values": {"band_gap_eV": 3.12, "gap_type": "indirect", "valence_top_at": "zone-boundary point k = (0, 0, 1.5)", "conduction_bottom_at": "zone-boundary point k = (0.5, 0, 0.5)", "least_direct_gap_eV": 3.44, "least_direct_gap_at": "zone-boundary point k = (0, 0, 1.5)", "band_gap_with_spin_orbit_eV": 2.94, "least_direct_gap_with_spin_orbit_eV": 3.28}, "ground_state": {"method": "r²SCAN+rVV10", "program": "dft", "energy_above_hull_meV_per_atom": 21, "band_gap_eV": 2.72, "band_gap_with_spin_orbit_eV": 2.54, "magnetic_order": "none"}, "run_times": {"this_property": ["HSE06 single point with band energies, 2 runs (4 atoms): 9 s (32 k-points, bands at 2 k-points) and 14 s (100 k-points, bands at 3 k-points) on 16 vCPUs (AMD EPYC).", "HSE06+SOC single point with band energies (4 atoms, 32 k-points, bands at 2 k-points): 48 s on 16 vCPUs (AMD EPYC).", "Together these used 19 vCPU-minutes."]}}